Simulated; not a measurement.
{"material": "amorphous SiO₂/largely crystalline HfO₂ with an oxide layer of 75% C and 25% Dy", "family": "dipole layers between amorphous silica and largely crystalline hafnia", "design": {"dopant": "Dy", "codopant": "C", "share": 75}, "added_cations_1e14_per_cm2": {"C": 5.44, "Dy": 1.81}, "method": "Learned potentials made this structure. NEP89 quenched the two films, and PET-MAD relaxed them, and then, with every mass set to 25 u, melted the middle of the stack at 5000 K, held it at 3200 K for 4.5 ps, cooled it to 1400 K in 9 ps and then to 100 K, and relaxed it. r²SCAN in our DFT code at 500 eV (PAW, Γ point, dipole correction) then relaxed it for up to 12 steps, towards 0.12 eV/Å. Atoms tagged 0 stayed where the potentials put them, and those tagged 2 moved as one body. The undoped stacks' and crystalline oxides' values were calculated beforehand in our DFT code, with the same PAW files. A threshold shift is the vacuum step of a blank, which is the same stack with a layer of HfO₂, less this stack's. The learned potential is poor for open 4f shells, so it melted Y in place of Dy, and only the DFT relaxation tells the two apart. There Dy is trivalent, with its 4f electrons held in the core, so their levels are left out of the gap. In trials with C alone, no chain of bonds joined the silica to the hafnia in 12 of 16 cells. The shift of such a cell is that of two separate faces with the oxide between them, and not of a bonded gate stack. About half of the carbon was free CO₂.", "check_against_measurements": "This method missed its check: for six elements, differences between mean shifts were 0.32 V off, where 0.25 was allowed and predicting no change gives 0.44. That supports a large change's direction, and not its size. The other quantities are unchecked. No measured shift was compared for C. Measured with Dy alone, in other stacks: about −0.25 V from a 1 nm cap, of which an unknown share reached the interface (Van Elshocht et al., Journal of Vacuum Science and Technology B 27, 209, 2009).", "limits": "There is no silicon channel, gate metal or fixed charge, and the layer was put at the interface by hand. The potentials have no explicit long-range electrostatics. PET-MAD's energies favour large dipoles more than r²SCAN's do, so it probably exaggerates differences between layers. The slab's free faces can set its gap. The melt's height is fixed by an assumed volume for each oxide, which the added thickness mostly repeats.", "note": "This is one small glass. Its step scatters from glass to glass by 0.6 to 1.2 V, depending on the layer, so only the mean of many is a prediction. A state's shares are as our DFT code divides it among the atoms, and another division would give other shares.", "caution": "Some of these results are doubtful; see the notes after them.", "zero_of_the_shifts": "The blank only adds HfO₂ to HfO₂, which should shift nothing, yet its vacuum step lies 0.26 ± 0.05 V from that of the stack with no layer, for an unknown cause. So the zero of these shifts is unsure by about that much, and those from the blank were mostly more negative than the measured ones.", "r2SCAN": {"vacuum_step_hafnia_less_silica_eV": -1.177, "slab_gap_eV": 4.362, "highest_filled_state_shares": {"O": 0.93, "Si": 0.0, "Hf": 0.04, "C": 0.01, "Dy": 0.02}, "lowest_empty_state_shares": {"O": 0.4, "Si": 0.0, "Hf": 0.59, "C": 0.0, "Dy": 0.0}, "threshold_shift_V": -0.75, "largest_force_left_eV_per_angstrom": 1.11, "dopants": {"C": {"effective_coordination_number": 2.29, "oxygen_bond_angstrom": 1.201, "share_of_its_oxygens_on_Si": 0.07, "share_of_its_oxygens_on_Hf": 0.29}, "Dy": {"effective_coordination_number": 4.53, "oxygen_bond_angstrom": 2.207, "share_of_its_oxygens_on_Si": 0.33, "share_of_its_oxygens_on_Hf": 0.56}}, "Si_O_Si_bridges": 46, "oxygens_on_one_Si": 4, "O_O_bonds": 0}, "structure_from_the_learned_potentials": {"cell_angstrom": [10.5, 10.5, 30.0], "elements": "O O O O Si O O Si Si Si O O Si O O O O Si Si O O O O O Si Si O Si O O O O O Si Si Si O Si Si Si Si O O O O O O Si O O O O O O O O O O Si Si Si O O Si O O Si O O O Si O O O O O Hf O O Hf O O O O Hf O O O O O O O Hf O Hf O Hf O O Hf O O Hf Hf Hf Hf O Hf Hf O O Hf O O Hf O O O O O O Hf Hf O Hf O O O O O Hf Hf Hf O O Hf O Hf O O Hf O O O O O C C C Dy C O O O C O Dy O O C O O O O O O O", "tags": "10110100000110001001000101100101011111111000110110010101111011101001000121111222212212211111221112221112111221121212212121112112121222221221122211111111111111111111111", "positions_angstrom": [[2.173, 6.988, 10.343], [8.428, 9.501, 7.427], [1.183, 2.433, 9.678], [1.469, 6.084, 12.698], [6.46, 1.243, 5.95], [8.261, 7.584, 12.477], [7.334, 5.438, 5.667], [0.918, 10.482, 6.464], [5.293, 10.36, 8.195], [8.407, 6.592, 6.126], [3.147, 2.494, 6.033], [9.525, 5.297, 12.96], [7.142, 7.944, 11.309], [2.041, 4.934, 6.004], [6.105, 4.55, 7.917], [6.341, 0.931, 7.543], [5.129, 10.322, 9.776], [0.314, 2.493, 8.277], [7.405, 8.448, 8.122], [1.802, 9.838, 10.039], [0.814, 1.424, 7.187], [8.409, 8.034, 5.295], [5.873, 8.886, 7.734], [4.526, 5.174, 10.149], [0.693, 5.272, 6.871], [5.228, 10.314, 11.386], [5.597, 1.307, 11.92], [3.574, 0.929, 6.079], [9.287, 2.164, 8.67], [5.395, 2.782, 9.714], [3.861, 0.274, 7.554], [3.76, 10.027, 11.935], [2.281, 0.068, 5.566], [0.475, 9.393, 9.218], [2.331, 7.227, 11.942], [0.359, 5.082, 12.071], [4.99, 4.762, 12.793], [0.803, 6.59, 9.604], [9.004, 1.225, 9.952], [8.678, 6.513, 13.66], [2.194, 10.048, 11.596], [7.872, 6.982, 7.618], [10.147, 10.115, 5.516], [5.003, 0.852, 5.28], [6.292, 9.211, 11.902], [10.405, 7.927, 9.578], [0.218, 3.897, 7.536], [6.429, 2.261, 10.867], [1.601, 1.01, 11.996], [9.927, 5.966, 6.1], [1.153, 6.205, 8.099], [6.295, 6.585, 11.27], [7.592, 0.254, 5.29], [1.721, 8.684, 12.368], [3.555, 4.084, 8.044], [7.432, 1.163, 10.176], [3.906, 7.007, 12.155], [7.198, 3.343, 11.729], [0.776, 2.213, 11.267], [6.264, 4.364, 6.285], [4.906, 5.825, 11.599], [9.748, 10.333, 9.659], [0.066, 5.45, 10.501], [4.898, 4.13, 8.958], [9.703, 1.834, 11.285], [6.743, 2.852, 5.836], [3.355, 4.049, 6.418], [0.94, 3.572, 12.125], [0.94, 9.397, 7.668], [4.732, 4.597, 5.73], [8.635, 9.6, 5.818], [7.542, 8.367, 9.775], [4.565, 9.561, 22.904], [5.859, 7.804, 20.871], [9.559, 0.803, 17.054], [8.416, 0.777, 21.088], [9.682, 4.225, 19.189], [7.334, 0.814, 24.664], [2.036, 9.559, 22.698], [0.794, 2.561, 24.286], [7.333, 7.817, 24.676], [0.251, 6.042, 19.052], [7.333, 4.31, 24.67], [4.89, 4.315, 24.712], [4.362, 0.702, 19.221], [4.89, 7.809, 24.715], [4.569, 2.563, 22.899], [8.41, 7.81, 20.992], [8.368, 9.59, 19.097], [8.424, 4.354, 20.999], [3.216, 4.352, 21.002], [9.003, 7.414, 16.915], [6.039, 2.562, 24.293], [9.812, 9.56, 22.907], [4.31, 4.492, 19.239], [3.087, 6.139, 19.109], [7.158, 2.607, 20.663], [4.892, 0.814, 24.715], [7.285, 6.07, 22.715], [6.037, 9.561, 24.296], [0.612, 7.817, 20.798], [0.334, 9.573, 19.036], [9.701, 0.787, 19.424], [0.788, 6.062, 24.289], [1.833, 2.567, 20.536], [1.732, 9.561, 20.57], [5.129, 6.44, 15.671], [3.451, 7.811, 23.184], [6.033, 6.062, 24.296], [8.364, 2.444, 19.142], [0.592, 7.859, 16.281], [8.698, 7.813, 23.197], [1.228, 4.689, 15.784], [7.283, 9.563, 22.711], [6.979, 6.089, 20.579], [4.568, 6.063, 22.896], [10.146, 4.315, 24.717], [0.659, 0.832, 20.86], [2.087, 7.815, 24.662], [5.326, 1.587, 17.427], [9.814, 6.065, 22.903], [1.666, 6.046, 20.579], [7.023, 9.572, 20.538], [3.209, 0.789, 20.982], [3.454, 4.313, 23.181], [5.586, 9.495, 19.03], [3.401, 2.599, 19.1], [2.04, 2.564, 22.698], [3.157, 7.86, 21.054], [2.087, 4.308, 24.655], [4.387, 7.862, 19.448], [3.456, 0.812, 23.181], [8.702, 4.314, 23.196], [10.147, 0.813, 24.715], [9.816, 2.565, 22.903], [0.792, 9.559, 24.288], [8.215, 6.153, 19.047], [8.704, 0.813, 23.193], [2.087, 0.809, 24.652], [5.885, 4.229, 20.507], [9.666, 7.827, 19.282], [2.038, 6.068, 22.702], [10.145, 7.81, 24.72], [7.289, 2.567, 22.709], [3.105, 9.57, 19.052], [9.065, 4.327, 17.309], [5.734, 2.704, 16.956], [7.387, 9.832, 14.883], [4.558, 7.252, 16.26], [6.59, 3.843, 13.68], [2.226, 4.583, 16.338], [3.252, 4.467, 16.885], [0.16, 1.913, 15.348], [3.997, 8.045, 16.893], [10.112, 1.376, 16.2], [9.569, 7.407, 14.711], [7.532, 5.596, 17.002], [6.125, 2.858, 15.748], [5.592, 6.215, 18.855], [9.953, 7.559, 16.018], [8.066, 0.207, 14.54], [5.906, 1.02, 20.47], [6.712, 8.958, 15.236], [5.781, 3.763, 17.734], [7.558, 5.689, 14.518], [0.422, 2.505, 18.977], [0.698, 4.255, 20.778]]}, "structure_after_r2SCAN": {"cell_angstrom": [10.5, 10.5, 30.0], "elements": "O O O O Si O O Si Si Si O O Si O O O O Si Si O O O O O Si Si O Si O O O O O Si Si Si O Si Si Si Si O O O O O O Si O O O O O O O O O O Si Si Si O O Si O O Si O O O Si O O O O O Hf O O Hf O O O O Hf O O O O O O O Hf O Hf O Hf O O Hf O O Hf Hf Hf Hf O Hf Hf O O Hf O O Hf O O O O O O Hf Hf O Hf O O O O O Hf Hf Hf O O Hf O Hf O O Hf O O O O O C C C Dy C O O O C O Dy O O C O O O O O O O", "tags": "10110100000110001001000101100101011111111000110110010101111011101001000121111222212212211111221112221112111221121212212121112112121222221221122211111111111111111111111", "positions_angstrom": [[2.21, 6.978, 10.318], [8.428, 9.501, 7.427], [1.164, 2.435, 9.694], [1.494, 6.056, 12.65], [6.46, 1.243, 5.95], [8.505, 7.866, 12.196], [7.334, 5.438, 5.667], [0.918, 10.482, 6.464], [5.293, 10.36, 8.195], [8.407, 6.592, 6.126], [3.147, 2.494, 6.033], [9.464, 5.42, 12.842], [7.185, 8.062, 11.254], [2.041, 4.934, 6.004], [6.105, 4.55, 7.917], [6.341, 0.931, 7.543], [5.091, 10.31, 9.771], [0.314, 2.493, 8.277], [7.405, 8.448, 8.122], [1.814, 9.836, 10.049], [0.814, 1.424, 7.187], [8.409, 8.034, 5.295], [5.873, 8.886, 7.734], [4.625, 5.211, 10.143], [0.693, 5.272, 6.871], [5.221, 10.366, 11.373], [5.625, 1.353, 11.868], [3.574, 0.929, 6.079], [9.287, 2.164, 8.67], [5.328, 2.742, 9.664], [3.861, 0.274, 7.554], [3.762, 10.09, 11.96], [2.281, 0.068, 5.566], [0.488, 9.398, 9.22], [2.38, 7.204, 11.912], [0.356, 5.084, 12.027], [5.215, 4.795, 12.765], [0.825, 6.6, 9.594], [8.985, 1.206, 9.929], [8.843, 6.859, 13.423], [2.2, 10.051, 11.606], [7.872, 6.982, 7.618], [10.147, 10.115, 5.516], [5.003, 0.852, 5.28], [6.281, 9.257, 11.894], [10.429, 7.932, 9.596], [0.218, 3.897, 7.536], [6.433, 2.263, 10.77], [1.558, 0.994, 12.009], [9.927, 5.966, 6.1], [1.153, 6.205, 8.099], [6.418, 6.651, 11.325], [7.592, 0.254, 5.29], [1.781, 8.656, 12.364], [3.555, 4.084, 8.044], [7.41, 1.114, 10.111], [3.952, 6.982, 12.13], [7.295, 3.408, 11.433], [0.735, 2.192, 11.27], [6.264, 4.364, 6.285], [5.02, 5.852, 11.591], [9.76, 10.332, 9.642], [0.101, 5.436, 10.461], [4.898, 4.13, 8.958], [9.668, 1.794, 11.282], [6.743, 2.852, 5.836], [3.355, 4.049, 6.418], [0.861, 3.556, 12.14], [0.94, 9.397, 7.668], [4.732, 4.597, 5.73], [8.635, 9.6, 5.818], [7.54, 8.455, 9.735], [4.407, 10.279, 22.175], [5.696, 8.495, 20.132], [9.285, 1.517, 16.364], [8.258, 1.489, 20.367], [9.51, 4.937, 18.482], [7.176, 1.533, 23.935], [1.878, 10.278, 21.969], [0.636, 3.28, 23.557], [7.176, 8.535, 23.947], [0.101, 6.73, 18.347], [7.176, 5.028, 23.941], [4.733, 5.034, 23.984], [4.214, 1.403, 18.522], [4.733, 8.528, 23.986], [4.412, 3.282, 22.17], [8.254, 8.544, 20.283], [8.213, 10.3, 18.374], [8.261, 5.052, 20.286], [3.07, 5.063, 20.266], [8.893, 8.121, 16.318], [5.881, 3.28, 23.564], [9.655, 10.279, 22.178], [4.153, 5.18, 18.497], [2.945, 6.83, 18.372], [6.99, 3.306, 19.944], [4.734, 1.532, 23.986], [7.127, 6.788, 21.986], [5.88, 10.279, 23.567], [0.474, 8.531, 20.057], [0.18, 10.32, 18.33], [9.545, 1.51, 18.726], [0.631, 6.78, 23.56], [1.675, 3.283, 19.807], [1.585, 10.283, 19.842], [4.974, 7.076, 15.018], [3.293, 8.53, 22.455], [5.876, 6.781, 23.567], [8.19, 3.14, 18.427], [0.586, 8.418, 16.084], [8.54, 8.532, 22.468], [0.887, 5.225, 15.416], [7.126, 10.281, 21.982], [6.819, 6.8, 19.885], [4.41, 6.782, 22.167], [9.988, 5.034, 23.988], [0.504, 1.562, 20.149], [1.929, 8.533, 23.933], [5.294, 2.249, 16.861], [9.656, 6.783, 22.174], [1.523, 6.751, 19.847], [6.874, 10.274, 19.814], [3.051, 1.507, 20.26], [3.296, 5.031, 22.452], [5.435, 10.198, 18.322], [3.237, 3.308, 18.358], [1.883, 3.282, 21.969], [3.005, 8.57, 20.315], [1.93, 5.027, 23.926], [4.229, 8.57, 18.703], [3.298, 1.53, 22.452], [8.544, 5.032, 22.467], [9.989, 1.531, 23.986], [9.659, 3.284, 22.174], [0.635, 10.278, 23.559], [8.086, 6.877, 18.4], [8.546, 1.531, 22.464], [1.929, 1.528, 23.923], [5.736, 4.933, 19.744], [9.538, 8.553, 18.564], [1.88, 6.786, 21.973], [9.987, 8.528, 23.991], [7.132, 3.286, 21.98], [2.951, 10.282, 18.323], [8.8, 5.036, 16.651], [5.782, 3.314, 16.361], [7.12, 10.465, 14.524], [4.394, 7.903, 15.586], [7.118, 4.227, 13.367], [1.975, 5.212, 15.787], [3.091, 5.18, 16.146], [-0.552, 2.841, 14.556], [3.843, 8.72, 16.202], [9.622, 2.211, 15.476], [9.922, 7.635, 14.361], [7.234, 6.342, 16.443], [6.432, 3.306, 15.278], [5.462, 6.914, 18.081], [10.01, 8.076, 15.636], [7.781, 0.758, 13.991], [5.747, 1.72, 19.775], [6.465, 9.666, 15.053], [5.638, 4.463, 16.975], [7.557, 6.309, 14.207], [0.26, 3.222, 18.246], [0.549, 4.961, 20.072]]}, "notes_on_the_results": {"known_limit": "Where our DFT code holds a lanthanide's 4f shell in the core, it uses pslibrary's PAW files with an added f projector. That projector was set by agreement with VASP, so a repeat in VASP isn't wholly independent. "}, "run_times": ["melt and quench of 2 cells with the learned potential PET-MAD, 64 runs (167 atoms): 2,157 to 5,094 s each on 4 vCPUs (AMD EPYC, Intel Xeon).", "r²SCAN relaxation in our DFT code, 122 runs (167 atoms): 182 to 1,385 s each on 16 vCPUs (AMD EPYC, Intel Xeon).", "HSE06 single point in our DFT code, 4 runs (167 atoms): 470 to 719 s each on 16 vCPUs (AMD EPYC).", "r²SCAN relaxation in our DFT code (167 atoms): 643 s on 16 vCPUs (AMD EPYC)."]}